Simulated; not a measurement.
{"formula": "CaIrGe", "space_group": "P2_1/c", "property": "relaxed structure and formation energy", "method": {"name": "r²SCAN", "program": "our DFT code", "known_error": "On alloys and other crystals with few anions or none in our tests, it missed measured formation enthalpies by 0.05 eV per atom and volumes by 1.5% on average. Its competing phases and elements may have used any of our builds. Put on one zero, their energies agreed within 0.13 meV per atom in nine of ten, but about one magnetic run in fifty ended in another state."}, "notes": ["A learned potential took the relaxation's first steps, and DFT finished it. No distortion of lower symmetry was looked for, except any that an order of spins or orbitals brings, so the crystal may be unstable against one.", "The values with spin–orbit coupling rest on a further run, with no atom moved. All the others leave it out. In our tests on six compounds, our DFT code and VASP differed by 0.01 eV per atom on average in the coupling's effect on the formation energy.", "The hull is built from a list of measured and predicted phases of these elements, in the same method. Most of those were relaxed by a learned potential and then loosely by DFT, which in a few left the potential's cell as it was.", "In our tests the cohesive energies of 22 transition metals missed by 0.4 eV per atom on average, and a compound carries its elements' errors in proportion.", "The states at the Fermi level are averaged over about 0.1 eV.", "The formation energy is relative to fcc Ca, fcc Ir and diamond Ge."], "structure": {"cell": {"a": 5.932, "b": 5.705, "c": 7.776, "beta": 114.71}, "sites": [["Ca", "4e", 0.2066, 0.1291, 0.3868], ["Ir", "4e", 0.3919, 0.6071, 0.3061], ["Ge", "4e", 0.2263, 0.6305, 0.5397]], "relaxed_in": "r²SCAN", "before_relaxation": {"source": "a calculated one from the Alexandria database", "space_group": "P2_1/c", "cell": {"a": 5.971, "b": 5.739, "c": 7.83, "beta": 114.61}, "sites": [["Ca", "4e", 0.2077, 0.1289, 0.387], ["Ir", "4e", 0.3922, 0.606, 0.3048], ["Ge", "4e", 0.2232, 0.6307, 0.5381]]}}, "values": {"formation_energy_eV_per_atom": -0.703, "energy_above_hull_meV_per_atom": 52, "cohesive_energy_eV_per_atom": 5.06, "band_gap_eV": 0.0, "states_at_fermi_level_per_eV_per_atom": 0.31, "unenhanced_sommerfeld_coefficient_mJ_per_K2_per_mol_of_atoms": 0.73, "density_g_per_cm3": 8.47, "volume_Å3_per_atom": 19.92, "magnetic_order": "none", "formation_energy_with_spin_orbit_eV_per_atom": -0.684, "band_gap_with_spin_orbit_eV": 0.0, "states_at_fermi_level_with_spin_orbit_per_eV_per_atom": 0.33, "dimensions_of_bonding": 3, "is_polar": false, "nearest_neighbours_Å": {"Ir–Ge": 2.4, "Ca–Ir": 2.98}, "neighbours": {"Ca": "6 Ir at 2.98 to 3.32 Å, 6 Ge at 3.07 to 3.45 Å and 1 Ca at 3.50 Å", "Ir": "3 Ge (1 at 2.40, 1 at 2.41 and 1 at 2.48 Å), 6 Ca at 2.98 to 3.32 Å and 1 Ir at 3.00 Å", "Ge": "3 Ir (1 at 2.40, 1 at 2.41 and 1 at 2.48 Å), 1 Ge at 2.90 Å and 5 Ca at 3.07 to 3.24 Å [1 more Ca at 3.45 Å]"}, "lowest_mixture_of_other_formulas": [{"formula": "Ca3Ir4Ge4", "space_group": "I-43m", "share_of_atoms": 0.611, "formation_energy_eV_per_atom": -0.747, "structure_is_from": "the Materials Project"}, {"formula": "Ca3Ir2Ge2", "space_group": "Pbcm", "share_of_atoms": 0.389, "formation_energy_eV_per_atom": -0.767, "structure_is_from": "Alexandria"}], "energy_above_that_mixture_meV_per_atom": 52}, "notes_on_the_results": {"notes": ["Another structure of this formula, one from Alexandria in space group P4/nmm, lies 28 meV per atom below the crystal. That structure has a formation energy of −0.731 eV per atom and 20.3 Å³ per atom, and is listed with 6 atoms in its primitive cell. On its own mesh of k-points, that structure's gap is zero in r²SCAN.", "No lower state came from starting with parallel spins."]}, "run_times": {"relaxation_and_ground_state": ["The learned potential PET-MAD, first guess at the structure, which DFT may not use (12 atoms): 11 s on 4 vCPUs (AMD EPYC).", "Our DFT code, r²SCAN single point, 2 runs (12 atoms): 36 s (36 k-points, spin-polarised) and 36 s (120 k-points, light settings) on 4 vCPUs (Intel Xeon).", "Our DFT code, r²SCAN single point, 3 runs (12 atoms): from 9 s (120 k-points, spin-polarised, light settings) to 21 s (420 k-points) on 16 vCPUs (Intel Xeon), summing to 45 s.", "Our DFT code, r²SCAN relaxation (12 atoms, 160 k-points, 7 steps): 23 s on 16 vCPUs (Intel Xeon).", "Our DFT code, r²SCAN single point with band energies (12 atoms, 200 k-points, bands at 272 k-points): 46 s on 16 vCPUs (Intel Xeon).", "Our DFT code, r²SCAN single point with density of states (12 atoms, 72 k-points, 576-point k-mesh for the density of states): 15 s on 16 vCPUs (Intel Xeon).", "Our DFT code, r²SCAN+SOC single point with density of states (12 atoms, 72 k-points, 576-point k-mesh for the density of states): 64 s on 16 vCPUs (Intel Xeon).", "Together these used 57 vCPU-minutes."]}}